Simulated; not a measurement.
{"material": "YSi on ZnTe(001)", "family": "semiconductors under one contact", "design": {"semiconductor": "ZnTe", "face": "(001)", "contact": "YSi"}, "name": "YSi on ZnTe(001)", "semiconductor": "ZnTe", "semiconductor_face": "(001)", "contact": "YSi", "contact_structure": "CrB type", "contact_space_group": "Cmcm", "spin": "none, so any magnetic order is left out", "terminating_element": null, "segregated_element": null, "method": "Periodic cells of alternating semiconductor and contact, each with two interfaces and its own orientation of the contact, which takes the strain. The learned potential PET-MAD chose each cell's endings and arrangement. Our DFT code then relaxed all but the semiconductor's middle in r²SCAN (PAW, 480 eV). A barrier joins r²SCAN's Fermi level to the bulk's HSE06 band edges through the electrostatic potential in that middle, with spin–orbit coupling in the valence edge. It and the interface energy are means of the cell's two interfaces. The interface energy is against the bulk semiconductor and the strained contact, whose strain energy is the learned potential's, at the chemical potentials given, which are in the middle of any range that is left free, and against the pure element for any added atoms. That with no reservoir has each cell at the potentials that favour it least, of those that the two crystals allow. A relaxation has settled once its forces are under 0.12 eV/Å and the next step promises under 0.03 eV, or once they are under 0.35 eV/Å and two steps have gained under 0.03 eV.", "check_against_measurements": {"summary": "The calculated electron barriers were compared with 84 published values, for cleanly laid metals and a few silicides on 16 semiconductors, and their difference between two semiconductors under one contact was 0.42 eV off (root mean square), or 0.38 eV without two partly finished cases. Diamond, SiC, GaN and ZnO were then set aside, as their barriers had been 0.6 to 1.2 eV off in separate checks of changing the contact, and on the other eleven it was 0.30 eV off, against 0.58 eV for predicting none, with barriers that were 0.16 eV too low on average, and nearly 0.4 eV on ZnS, ZnTe and CdTe. The difference between two contacts on one III–V crystal was worse than predicting none, and so was that between two nitrides or other such compounds on Si or Ge. On Ge, counting a later comparison, six of the seven contacts that were calculated under 0.35 eV measure 0.49 to 0.60. The ordered alloys, InAs, GaSb, AlSb, AlP, BP, BAs, BeTe, CdSe, the polar faces of CdS, compound contacts on any of these but Si and Ge, hole barriers, interface energies and the effect of changing the face are unchecked.", "properties": {"electron barrier": {"bar": "missed, with an error in a change of 0.42 eV, against a bar of 0.40 and 1.50 for predicting no change, once two partly finished cases are counted", "least_change_taken_as_resolved": "0.45 eV"}}, "failed": {"a barrier's change between two contacts on one III–V crystal": "an error in a change of 0.22 eV, against a bar of 0.40 and 0.17 for predicting no change", "a barrier's change between two nitrides or other such compounds on Si or Ge": "an error in a change of 0.36 eV, against a bar of 0.40 and 0.26 for predicting no change"}}, "notes": ["every interface is clean and at 0 K; the search lets the outer 3 to 4 Å of each crystal mix, which for a reactive metal can take up most or all of the contact, as that may be only 11 Å thick", "the search is short and can miss the lowest arrangement, and the barriers have no image lowering or band bending", "the k-mesh is shifted to leave out the zone's centre, so states at a band's very edge aren't sampled; a negative barrier means that the Fermi level lies in the band, and its size is rough", "VASP supplied the band edges' small steps from the k-mesh to the true extrema, and the spin–orbit shift"], "caution": "Some of these results are doubtful; see the notes after them.", "electron_barrier_eV": 0.67, "hole_barrier_eV": 1.29, "hse06_band_gap_eV": 1.96, "interface_energy_J_per_m2": -0.23, "interface_energy_with_no_reservoir_J_per_m2": 0.78, "values_are": "means over the cells", "cells_without_a_result": 0, "barrier_standard_error_eV": 0.09, "barrier_standard_error_is": "from the difference between a cell's two interfaces", "chemical_potentials_against_the_elements_eV": {"Zn": -0.57, "Te": -0.57, "Y": -0.92, "Si": -0.92}, "cells": [{"contact_face": "(021)", "contact_strains_percent": [0.9, -0.7], "area_angstrom2": 112.2, "formula": "Si32Te48Y40Zn42", "electron_barrier_eV": 0.67, "hole_barrier_eV": 1.29, "interface_energy_J_per_m2": -0.14, "k_mesh": [4, 2, 1], "largest_force_eV_per_angstrom": 0.041, "relaxation_settled": true, "thickest_mixed_layer_angstrom": 0.0, "contact_atoms": 72, "contact_atoms_over_3.6_angstrom_from_the_semiconductors": 56, "structure_from_the_learned_potential": {"lattice_angstrom": [[8.647, 0.0, 0.0], [0.0, 12.971, 0.0], [-0.008, -4.009, 38.406]], "species": ["Y", "Y", "Y", "Y", "Y", "Y", "Y", "Y", "Si", "Si", "Si", "Si", "Si", "Si", "Si", "Si", "Y", "Y", "Y", "Y", "Y", "Y", "Y", "Y", "Te", "Te", "Te", "Te", "Te", "Te", "Zn", "Zn", "Zn", "Zn", "Zn", "Zn", "Te", "Te", "Te", "Te", "Te", "Te", "Zn", "Zn", "Zn", "Zn", "Zn", "Zn", "Te", "Te", "Te", "Te", "Te", "Te", "Zn", "Zn", "Zn", "Zn", "Zn", "Zn", "Te", "Te", "Te", "Te", "Te", "Te", "Zn", "Zn", "Zn", "Zn", "Zn", "Zn", "Te", "Te", "Te", "Te", "Te", "Te", "Zn", "Zn", "Zn", "Zn", "Zn", "Zn", "Te", "Te", "Te", "Te", "Te", "Te", "Zn", "Zn", "Zn", "Zn", "Zn", "Zn", "Te", "Te", "Te", "Te", "Te", "Te", "Zn", "Zn", "Zn", "Zn", "Zn", "Zn", "Te", "Te", "Te", "Te", "Te", "Te", "Y", "Y", "Y", "Y", "Y", "Y", "Y", "Y", "Si", "Si", "Si", "Si", "Si", "Si", "Si", "Si", "Y", "Y", "Y", "Y", "Y", "Y", "Y", "Y", "Si", "Si", "Si", "Si", "Si", "Si", "Si", "Si", "Y", "Y", "Y", "Y", "Y", "Y", "Y", "Y", "Si", "Si", "Si", "Si", "Si", "Si", "Si", "Si"], "cartesian_positions_angstrom": [[4.328, 10.34, -15.466], [0.005, 10.34, -15.466], [6.491, 3.841, -15.407], [2.167, 3.841, -15.407], [2.166, 0.325, -15.239], [6.49, 0.325, -15.239], [4.327, 6.808, -15.197], [0.003, 6.809, -15.197], [2.163, 8.506, -14.142], [6.487, 8.506, -14.142], [0.004, 1.943, -14.027], [4.327, 1.943, -14.027], [2.166, 10.863, -13.479], [6.489, 10.863, -13.479], [4.328, 4.376, -13.404], [0.004, 4.376, -13.404], [0.001, 12.493, -12.302], [4.325, 12.493, -12.302], [2.164, 6.096, -12.285], [6.488, 6.096, -12.285], [0.0, 9.071, -12.198], [4.324, 9.071, -12.198], [2.166, 2.538, -12.152], [6.49, 2.538, -12.152], [6.484, 0.188, -10.095], [2.161, 0.188, -10.095], [6.488, 8.405, -10.051], [2.164, 8.405, -10.051], [2.162, 4.369, -9.785], [6.486, 4.37, -9.785], [-0.002, 0.038, -8.422], [4.322, 0.038, -8.422], [4.324, 8.606, -8.408], [0.0, 8.605, -8.408], [4.324, 4.334, -8.333], [0.0, 4.334, -8.333], [4.324, 2.151, -6.868], [4.324, 6.5, -6.848], [4.324, 10.813, -6.964], [0.0, 2.151, -6.868], [0.001, 6.5, -6.848], [8.648, 10.812, -6.964], [6.486, 10.809, -5.35], [6.486, 2.162, -5.35], [6.486, 6.486, -5.35], [2.162, 10.809, -5.35], [2.162, 2.162, -5.35], [2.162, 6.486, -5.35], [6.486, 12.971, -3.822], [6.486, 4.324, -3.822], [6.486, 8.647, -3.822], [2.162, 12.971, -3.822], [2.162, 4.324, -3.822], [2.162, 8.647, -3.822], [0.0, 8.647, -2.293], [0.0, 0.0, -2.293], [0.0, 4.324, -2.293], [4.324, 8.647, -2.293], [4.324, 0.0, -2.293], [4.324, 4.324, -2.293], [0.0, 10.809, -0.764], [0.0, 2.162, -0.764], [0.0, 6.486, -0.764], [4.324, 10.809, -0.764], [4.324, 2.162, -0.764], [4.324, 6.486, -0.764], [2.162, 6.486, 0.764], [2.162, 10.809, 0.764], [2.162, 2.162, 0.764], [6.486, 6.486, 0.764], [6.486, 10.809, 0.764], [6.486, 2.162, 0.764], [2.162, 8.647, 2.293], [2.162, 12.971, 2.293], [2.162, 4.324, 2.293], [6.486, 8.647, 2.293], [6.486, 12.971, 2.293], [6.486, 4.324, 2.293], [4.324, 4.324, 3.822], [4.324, 8.647, 3.822], [4.324, 0.0, 3.822], [8.647, 4.324, 3.822], [8.647, 8.647, 3.822], [8.647, 0.0, 3.822], [4.324, 6.486, 5.35], [4.324, 10.809, 5.35], [4.324, 2.162, 5.35], [8.647, 6.486, 5.35], [8.647, 10.809, 5.35], [8.647, 2.162, 5.35], [6.486, 2.179, 6.865], [6.486, 6.447, 6.856], [6.486, 10.828, 6.858], [2.162, 2.179, 6.865], [2.162, 6.447, 6.856], [2.162, 10.828, 6.858], [2.162, 8.623, 8.331], [6.486, 8.623, 8.331], [6.485, 0.03, 8.392], [2.162, 0.03, 8.391], [6.481, 4.315, 8.485], [2.157, 4.315, 8.485], [4.324, 8.585, 9.798], [8.648, 8.584, 9.798], [8.647, 0.048, 9.89], [4.323, 0.048, 9.89], [8.641, 4.349, 10.012], [4.318, 4.349, 10.012], [8.646, 10.767, 11.272], [4.324, 10.767, 11.272], [0.001, 6.593, 11.546], [4.324, 6.593, 11.546], [8.644, 2.099, 11.622], [4.32, 2.1, 11.622], [8.645, 12.594, 13.65], [4.321, 12.594, 13.65], [6.483, 6.119, 13.709], [2.159, 6.12, 13.709], [4.321, 9.091, 13.804], [-0.001, 9.091, 13.804], [6.484, 2.636, 13.823], [2.16, 2.636, 13.822], [4.321, 4.31, 14.954], [8.645, 4.31, 14.955], [2.159, 10.787, 14.948], [6.482, 10.786, 14.949], [6.484, 0.235, 15.532], [2.16, 0.236, 15.532], [8.645, 6.669, 15.644], [4.322, 6.669, 15.644], [2.16, 8.358, 16.71], [6.484, 8.358, 16.71], [8.646, 1.866, 16.744], [4.322, 1.866, 16.744], [8.645, 11.323, 16.93], [4.322, 11.323, 16.93], [2.16, 4.824, 16.967], [6.483, 4.824, 16.967], [6.482, 0.038, 18.083], [2.158, 0.038, 18.083], [8.644, 6.524, 18.101], [4.32, 6.524, 18.101], [6.484, 2.412, 18.73], [2.16, 2.412, 18.729], [8.646, 8.918, 18.707], [4.322, 8.918, 18.707], [6.484, 10.59, 19.874], [2.16, 10.59, 19.874], [8.645, 4.087, 19.874], [4.322, 4.087, 19.874], [6.482, 7.067, 20.036], [2.158, 7.067, 20.036], [8.644, 0.565, 20.045], [4.32, 0.565, 20.045], [6.481, 2.236, 21.21], [2.158, 2.236, 21.21], [8.644, 8.744, 21.184], [4.32, 8.744, 21.184], [6.483, 4.63, 21.809], [2.159, 4.63, 21.809], [8.645, 11.121, 21.833], [4.321, 11.121, 21.832]]}, "structure_relaxed_in_r2scan": {"lattice_angstrom": [[8.647, 0.0, 0.0], [0.0, 12.971, 0.0], [-0.006, -3.927, 38.446]], "species": ["Y", "Y", "Y", "Y", "Y", "Y", "Y", "Y", "Si", "Si", "Si", "Si", "Si", "Si", "Si", "Si", "Y", "Y", "Y", "Y", "Y", "Y", "Y", "Y", "Te", "Te", "Te", "Te", "Te", "Te", "Zn", "Zn", "Zn", "Zn", "Zn", "Zn", "Te", "Te", "Te", "Te", "Te", "Te", "Zn", "Zn", "Zn", "Zn", "Zn", "Zn", "Te", "Te", "Te", "Te", "Te", "Te", "Zn", "Zn", "Zn", "Zn", "Zn", "Zn", "Te", "Te", "Te", "Te", "Te", "Te", "Zn", "Zn", "Zn", "Zn", "Zn", "Zn", "Te", "Te", "Te", "Te", "Te", "Te", "Zn", "Zn", "Zn", "Zn", "Zn", "Zn", "Te", "Te", "Te", "Te", "Te", "Te", "Zn", "Zn", "Zn", "Zn", "Zn", "Zn", "Te", "Te", "Te", "Te", "Te", "Te", "Zn", "Zn", "Zn", "Zn", "Zn", "Zn", "Te", "Te", "Te", "Te", "Te", "Te", "Y", "Y", "Y", "Y", "Y", "Y", "Y", "Y", "Si", "Si", "Si", "Si", "Si", "Si", "Si", "Si", "Y", "Y", "Y", "Y", "Y", "Y", "Y", "Y", "Si", "Si", "Si", "Si", "Si", "Si", "Si", "Si", "Y", "Y", "Y", "Y", "Y", "Y", "Y", "Y", "Si", "Si", "Si", "Si", "Si", "Si", "Si", "Si"], "cartesian_positions_angstrom": [[4.325, 10.323, -15.505], [0.002, 10.323, -15.505], [6.487, 3.812, -15.389], [2.163, 3.812, -15.389], [2.163, 0.322, -15.264], [6.487, 0.322, -15.264], [4.325, 6.808, -15.189], [0.001, 6.808, -15.189], [2.163, 8.513, -14.144], [6.487, 8.513, -14.144], [0.002, 1.939, -14.025], [4.325, 1.939, -14.025], [2.163, 10.896, -13.506], [6.487, 10.896, -13.506], [4.325, 4.355, -13.371], [0.002, 4.355, -13.371], [0.001, 12.498, -12.335], [4.325, 12.498, -12.335], [2.163, 6.099, -12.291], [6.487, 6.099, -12.291], [0.001, 9.093, -12.226], [4.324, 9.093, -12.226], [2.163, 2.545, -12.153], [6.487, 2.545, -12.153], [6.486, 0.161, -10.063], [2.162, 0.161, -10.063], [6.486, 8.463, -10.01], [2.162, 8.463, -10.01], [2.162, 4.38, -9.759], [6.486, 4.38, -9.759], [-0.0, 0.038, -8.44], [4.324, 0.038, -8.44], [4.324, 8.597, -8.408], [0.0, 8.597, -8.408], [4.324, 4.33, -8.339], [0.001, 4.33, -8.339], [4.324, 2.144, -6.851], [4.324, 6.498, -6.827], [4.324, 10.812, -6.944], [0.0, 2.144, -6.851], [0.0, 6.498, -6.827], [8.648, 10.812, -6.944], [6.486, 10.809, -5.35], [6.486, 2.162, -5.35], [6.486, 6.486, -5.35], [2.162, 10.809, -5.35], [2.162, 2.162, -5.35], [2.162, 6.486, -5.35], [6.486, 12.971, -3.822], [6.486, 4.324, -3.822], [6.486, 8.647, -3.822], [2.162, 12.971, -3.822], [2.162, 4.324, -3.822], [2.162, 8.647, -3.822], [0.0, 8.647, -2.293], [0.0, 0.0, -2.293], [0.0, 4.324, -2.293], [4.324, 8.647, -2.293], [4.324, 0.0, -2.293], [4.324, 4.324, -2.293], [0.0, 10.809, -0.764], [0.0, 2.162, -0.764], [0.0, 6.486, -0.764], [4.324, 10.809, -0.764], [4.324, 2.162, -0.764], [4.324, 6.486, -0.764], [2.162, 6.486, 0.764], [2.162, 10.809, 0.764], [2.162, 2.162, 0.764], [6.486, 6.486, 0.764], [6.486, 10.809, 0.764], [6.486, 2.162, 0.764], [2.162, 8.647, 2.293], [2.162, 12.971, 2.293], [2.162, 4.324, 2.293], [6.486, 8.647, 2.293], [6.486, 12.971, 2.293], [6.486, 4.324, 2.293], [4.324, 4.324, 3.822], [4.324, 8.647, 3.822], [4.324, 0.0, 3.822], [8.647, 4.324, 3.822], [8.647, 8.647, 3.822], [8.647, 0.0, 3.822], [4.324, 6.486, 5.35], [4.324, 10.809, 5.35], [4.324, 2.162, 5.35], [8.647, 6.486, 5.35], [8.647, 10.809, 5.35], [8.647, 2.162, 5.35], [6.485, 2.173, 6.88], [6.485, 6.448, 6.868], [6.485, 10.828, 6.875], [2.162, 2.173, 6.88], [2.162, 6.449, 6.868], [2.162, 10.828, 6.875], [2.16, 8.62, 8.325], [6.484, 8.62, 8.325], [6.484, 0.029, 8.393], [2.16, 0.029, 8.393], [6.482, 4.314, 8.467], [2.158, 4.314, 8.466], [4.322, 8.585, 9.813], [8.646, 8.585, 9.813], [8.645, 0.036, 9.917], [4.321, 0.036, 9.917], [8.644, 4.322, 10.01], [4.32, 4.322, 10.01], [8.647, 10.753, 11.26], [4.323, 10.753, 11.26], [-0.004, 6.566, 11.513], [4.32, 6.566, 11.513], [8.643, 2.107, 11.604], [4.32, 2.107, 11.604], [8.643, 12.566, 13.668], [4.319, 12.566, 13.668], [6.481, 6.089, 13.721], [2.158, 6.089, 13.72], [4.32, 9.084, 13.831], [-0.004, 9.084, 13.831], [6.481, 2.611, 13.849], [2.158, 2.611, 13.849], [4.319, 4.264, 14.977], [8.643, 4.264, 14.977], [2.158, 10.781, 14.932], [6.481, 10.781, 14.932], [6.481, 0.219, 15.549], [2.157, 0.219, 15.549], [8.643, 6.644, 15.642], [4.32, 6.644, 15.642], [2.157, 8.337, 16.705], [6.481, 8.337, 16.705], [8.643, 1.852, 16.767], [4.319, 1.852, 16.767], [8.643, 11.331, 16.916], [4.32, 11.331, 16.916], [2.157, 4.819, 16.995], [6.481, 4.819, 16.995], [6.481, 0.038, 18.132], [2.157, 0.038, 18.132], [8.643, 6.53, 18.115], [4.319, 6.53, 18.115], [6.481, 2.416, 18.759], [2.157, 2.416, 18.759], [8.643, 8.925, 18.704], [4.319, 8.925, 18.704], [6.481, 10.613, 19.894], [2.157, 10.613, 19.894], [8.643, 4.106, 19.915], [4.319, 4.106, 19.915], [6.481, 7.097, 20.028], [2.157, 7.097, 20.028], [8.643, 0.598, 20.063], [4.319, 0.598, 20.063], [6.481, 2.281, 21.25], [2.157, 2.281, 21.25], [8.643, 8.794, 21.188], [4.319, 8.794, 21.188], [6.481, 4.675, 21.83], [2.157, 4.675, 21.83], [8.643, 11.177, 21.824], [4.319, 11.177, 21.824]]}}, {"contact_face": "(010)", "contact_strains_percent": [4.4, -6.7], "area_angstrom2": 112.2, "formula": "Si28Te54Y41Zn46", "electron_barrier_eV": 0.71, "hole_barrier_eV": 1.25, "interface_energy_J_per_m2": -0.46, "rough_electron_barriers_at_the_semiconductors_upper_and_lower_faces_from_the_field_in_its_middle_eV": [0.77, 0.65], "k_mesh": [4, 2, 1], "largest_force_eV_per_angstrom": 0.117, "relaxation_settled": true, "thickest_mixed_layer_angstrom": 3.3, "contact_atoms": 69, "contact_atoms_over_3.6_angstrom_from_the_semiconductors": 41, "structure_from_the_learned_potential": {"lattice_angstrom": [[-8.647, 0.0, 0.0], [-4.324, -12.971, 0.0], [-2.952, 1.454, 39.865]], "species": ["Si", "Si", "Si", "Si", "Si", "Si", "Si", "Y", "Y", "Y", "Y", "Y", "Y", "Y", "Y", "Y", "Y", "Y", "Y", "Y", "Te", "Zn", "Te", "Te", "Te", "Te", "Te", "Zn", "Y", "Zn", "Zn", "Zn", "Y", "Te", "Te", "Te", "Te", "Te", "Te", "Zn", "Zn", "Zn", "Zn", "Zn", "Zn", "Te", "Te", "Te", "Te", "Te", "Te", "Zn", "Zn", "Zn", "Zn", "Zn", "Zn", "Te", "Te", "Te", "Te", "Te", "Te", "Zn", "Zn", "Zn", "Zn", "Zn", "Zn", "Te", "Te", "Te", "Te", "Te", "Te", "Zn", "Zn", "Zn", "Zn", "Zn", "Zn", "Te", "Te", "Te", "Te", "Te", "Te", "Zn", "Zn", "Zn", "Zn", "Zn", "Zn", "Te", "Te", "Te", "Te", "Te", "Te", "Zn", "Zn", "Zn", "Zn", "Zn", "Zn", "Te", "Te", "Te", "Te", "Te", "Te", "Zn", "Zn", "Zn", "Y", "Y", "Y", "Te", "Y", "Y", "Zn", "Te", "Te", "Te", "Te", "Te", "Zn", "Y", "Y", "Y", "Y", "Y", "Y", "Y", "Si", "Si", "Si", "Si", "Si", "Si", "Si", "Si", "Si", "Si", "Si", "Si", "Si", "Si", "Y", "Y", "Y", "Y", "Y", "Y", "Y", "Y", "Y", "Y", "Y", "Y", "Y", "Y", "Si", "Si", "Si", "Si", "Si", "Si", "Si"], "cartesian_positions_angstrom": [[-5.258, -11.326, -17.665], [-7.088, -2.078, -17.503], [-10.836, -9.48, -17.531], [-7.751, -7.629, -17.496], [-4.644, -5.776, -17.475], [-1.528, -3.904, -17.464], [-4.004, -0.212, -17.479], [-4.981, -8.571, -16.974], [-1.218, -1.093, -16.865], [-11.124, -12.261, -16.904], [-10.525, -6.696, -16.886], [-7.402, -4.855, -16.848], [-4.293, -3.001, -16.82], [-8.058, -10.41, -16.843], [-7.827, -7.669, -14.587], [-6.96, -2.086, -14.565], [-10.993, -9.556, -14.617], [-1.449, -3.839, -14.532], [-4.053, -0.201, -14.547], [-4.643, -5.866, -14.463], [-5.159, -8.806, -13.997], [-11.709, -12.159, -13.86], [-1.045, -0.786, -13.75], [-10.521, -6.726, -13.742], [-7.393, -4.886, -13.634], [-4.159, -3.047, -13.543], [-8.411, -10.45, -13.309], [-6.012, -0.384, -12.246], [-5.656, -11.04, -12.089], [-11.193, -10.862, -11.647], [-3.248, -6.44, -11.363], [-5.659, -6.368, -11.332], [-4.332, -2.157, -10.492], [-6.485, -8.703, -10.132], [-10.907, -8.662, -10.111], [-2.2, -4.316, -10.051], [-2.172, -0.03, -9.925], [-6.491, -4.231, -9.916], [-10.743, -12.849, -9.686], [-8.667, -8.598, -8.594], [-4.381, -8.706, -8.495], [-8.705, -4.331, -8.428], [-4.312, -4.495, -8.387], [-0.08, -0.062, -8.288], [-8.517, -12.78, -8.213], [-8.655, -6.504, -6.946], [-8.653, -2.217, -6.856], [-4.325, -6.589, -6.876], [-4.306, -2.167, -6.933], [-8.642, -10.633, -6.847], [-4.333, -10.813, -6.886], [-6.486, -10.809, -5.35], [-6.486, -6.486, -5.35], [-10.809, -10.809, -5.35], [-2.162, -6.486, -5.35], [-2.162, -2.162, -5.35], [-6.486, -2.162, -5.35], [-6.486, -8.647, -3.822], [-6.486, -4.324, -3.822], [-10.809, -8.647, -3.822], [-2.162, -4.324, -3.822], [-2.162, 0.0, -3.822], [-6.486, 0.0, -3.822], [-4.324, -12.971, -2.293], [-4.324, -8.647, -2.293], [-8.647, -12.971, -2.293], [-8.647, -8.647, -2.293], [-8.647, -4.324, -2.293], [-4.324, -4.324, -2.293], [-4.324, -10.809, -0.764], [-4.324, -6.486, -0.764], [-8.647, -10.809, -0.764], [-8.647, -6.486, -0.764], [-8.647, -2.162, -0.764], [-4.324, -2.162, -0.764], [-6.486, -2.162, 0.764], [-10.809, -10.809, 0.764], [-2.162, -2.162, 0.764], [-6.486, -10.809, 0.764], [-6.486, -6.486, 0.764], [-2.162, -6.486, 0.764], [-6.486, 0.0, 2.293], [-10.809, -8.647, 2.293], [-2.162, 0.0, 2.293], [-6.486, -8.647, 2.293], [-6.486, -4.324, 2.293], [-2.162, -4.324, 2.293], [-4.324, -4.324, 3.822], [-8.647, -12.971, 3.822], [-8.647, -4.324, 3.822], [-4.324, -12.971, 3.822], [-4.324, -8.647, 3.822], [-8.647, -8.647, 3.822], [-4.324, -2.162, 5.35], [-8.647, -10.809, 5.35], [-8.647, -2.162, 5.35], [-4.324, -10.809, 5.35], [-4.324, -6.486, 5.35], [-8.647, -6.486, 5.35], [-10.79, -6.564, 6.959], [-2.172, -2.196, 6.871], [-6.513, -6.559, 6.831], [-6.477, -2.12, 6.825], [-10.826, -10.769, 6.945], [-6.476, -10.788, 6.766], [-6.286, -12.919, 8.236], [-6.603, -0.061, 8.428], [-6.146, -8.646, 8.436], [-6.646, -4.355, 8.386], [-2.522, -4.31, 8.483], [-10.666, -8.681, 8.63], [-8.38, -10.042, 9.3], [-8.594, -12.642, 9.612], [-8.88, -4.056, 9.705], [-6.332, -6.42, 10.583], [-6.376, -11.609, 10.972], [-6.424, -0.69, 11.426], [-0.737, -1.706, 11.472], [-2.825, -3.974, 11.541], [-10.155, -8.938, 11.706], [-3.502, -1.116, 11.757], [-12.239, -11.053, 11.905], [-8.986, -5.789, 11.952], [-3.766, -6.908, 12.041], [-5.81, -3.633, 12.054], [-7.106, -8.932, 12.161], [-8.591, -12.396, 13.212], [-1.45, -0.635, 14.46], [-7.602, -4.327, 14.523], [-5.146, -8.056, 14.588], [-4.537, -2.437, 14.626], [-2.057, -6.176, 14.624], [-11.199, -11.705, 14.692], [-8.172, -9.895, 14.784], [-1.772, -3.392, 15.361], [-10.94, -8.933, 15.393], [-7.283, -1.518, 15.397], [-5.431, -10.85, 15.493], [-4.839, -5.256, 15.475], [-7.884, -7.068, 15.494], [-8.468, -12.67, 15.601], [-6.356, -6.162, 17.076], [-9.442, -8.016, 17.027], [-3.858, -9.884, 16.997], [-5.768, -0.628, 17.047], [-6.942, -11.721, 17.12], [-8.839, -2.462, 16.956], [-3.27, -4.314, 16.998], [-6.637, -8.939, 17.688], [-9.748, -10.805, 17.727], [-4.192, -12.672, 17.687], [-6.065, -3.396, 17.68], [-2.948, -1.553, 17.69], [-9.141, -5.226, 17.67], [-3.579, -7.097, 17.675], [-6.359, -6.15, 20.012], [-9.467, -8.024, 20.007], [-3.876, -9.88, 20.002], [-5.738, -0.628, 20.034], [-6.964, -11.742, 20.038], [-8.82, -2.466, 20.01], [-3.265, -4.313, 20.015], [-6.65, -8.94, 20.661], [-9.778, -10.818, 20.698], [-4.179, -12.66, 20.734], [-6.039, -3.385, 20.764], [-2.952, -1.543, 20.745], [-9.144, -5.239, 20.736], [-3.58, -7.095, 20.719]]}, "structure_relaxed_in_r2scan": {"lattice_angstrom": [[-8.647, 0.0, 0.0], [-4.324, -12.971, 0.0], [-2.937, 1.462, 39.846]], "species": ["Si", "Si", "Si", "Si", "Si", "Si", "Si", "Y", "Y", "Y", "Y", "Y", "Y", "Y", "Y", "Y", "Y", "Y", "Y", "Y", "Te", "Zn", "Te", "Te", "Te", "Te", "Te", "Zn", "Y", "Zn", "Zn", "Zn", "Y", "Te", "Te", "Te", "Te", "Te", "Te", "Zn", "Zn", "Zn", "Zn", "Zn", "Zn", "Te", "Te", "Te", "Te", "Te", "Te", "Zn", "Zn", "Zn", "Zn", "Zn", "Zn", "Te", "Te", "Te", "Te", "Te", "Te", "Zn", "Zn", "Zn", "Zn", "Zn", "Zn", "Te", "Te", "Te", "Te", "Te", "Te", "Zn", "Zn", "Zn", "Zn", "Zn", "Zn", "Te", "Te", "Te", "Te", "Te", "Te", "Zn", "Zn", "Zn", "Zn", "Zn", "Zn", "Te", "Te", "Te", "Te", "Te", "Te", "Zn", "Zn", "Zn", "Zn", "Zn", "Zn", "Te", "Te", "Te", "Te", "Te", "Te", "Zn", "Zn", "Zn", "Y", "Y", "Y", "Te", "Y", "Y", "Zn", "Te", "Te", "Te", "Te", "Te", "Zn", "Y", "Y", "Y", "Y", "Y", "Y", "Y", "Si", "Si", "Si", "Si", "Si", "Si", "Si", "Si", "Si", "Si", "Si", "Si", "Si", "Si", "Y", "Y", "Y", "Y", "Y", "Y", "Y", "Y", "Y", "Y", "Y", "Y", "Y", "Y", "Si", "Si", "Si", "Si", "Si", "Si", "Si"], "cartesian_positions_angstrom": [[-5.278, -11.328, -17.605], [-7.089, -2.086, -17.508], [-10.864, -9.487, -17.53], [-7.777, -7.625, -17.499], [-4.657, -5.773, -17.471], [-1.549, -3.907, -17.476], [-3.998, -0.212, -17.484], [-5.011, -8.567, -16.961], [-1.22, -1.104, -16.838], [-11.115, -12.261, -16.899], [-10.543, -6.701, -16.873], [-7.42, -4.855, -16.83], [-4.292, -2.998, -16.807], [-8.096, -10.403, -16.849], [-7.869, -7.673, -14.598], [-6.945, -2.096, -14.58], [-11.06, -9.584, -14.633], [-1.446, -3.849, -14.549], [-4.014, -0.218, -14.53], [-4.672, -5.88, -14.488], [-5.201, -8.768, -13.95], [-11.79, -12.212, -13.917], [-1.06, -0.871, -13.702], [-10.562, -6.739, -13.732], [-7.398, -4.905, -13.62], [-4.17, -3.087, -13.592], [-8.509, -10.452, -13.302], [-5.864, -0.293, -12.298], [-5.769, -11.095, -12.201], [-11.283, -10.854, -11.664], [-3.248, -6.455, -11.358], [-5.658, -6.355, -11.335], [-4.274, -2.093, -10.663], [-6.474, -8.69, -10.137], [-10.903, -8.664, -10.084], [-2.185, -4.326, -10.048], [-2.128, -0.008, -9.876], [-6.446, -4.201, -9.921], [-10.738, -12.879, -9.718], [-8.651, -8.602, -8.609], [-4.389, -8.71, -8.504], [-8.675, -4.33, -8.455], [-4.292, -4.453, -8.376], [-0.042, -0.05, -8.275], [-8.53, -12.805, -8.235], [-8.651, -6.499, -6.935], [-8.65, -2.222, -6.843], [-4.324, -6.574, -6.874], [-4.3, -2.164, -6.89], [-8.638, -10.653, -6.842], [-4.334, -10.802, -6.859], [-6.486, -10.809, -5.35], [-6.486, -6.486, -5.35], [-10.809, -10.809, -5.35], [-2.162, -6.486, -5.35], [-2.162, -2.162, -5.35], [-6.486, -2.162, -5.35], [-6.486, -8.647, -3.822], [-6.486, -4.324, -3.822], [-10.809, -8.647, -3.822], [-2.162, -4.324, -3.822], [-2.162, 0.0, -3.822], [-6.486, 0.0, -3.822], [-4.324, -12.971, -2.293], [-4.324, -8.647, -2.293], [-8.647, -12.971, -2.293], [-8.647, -8.647, -2.293], [-8.647, -4.324, -2.293], [-4.324, -4.324, -2.293], [-4.324, -10.809, -0.764], [-4.324, -6.486, -0.764], [-8.647, -10.809, -0.764], [-8.647, -6.486, -0.764], [-8.647, -2.162, -0.764], [-4.324, -2.162, -0.764], [-6.486, -2.162, 0.764], [-10.809, -10.809, 0.764], [-2.162, -2.162, 0.764], [-6.486, -10.809, 0.764], [-6.486, -6.486, 0.764], [-2.162, -6.486, 0.764], [-6.486, 0.0, 2.293], [-10.809, -8.647, 2.293], [-2.162, 0.0, 2.293], [-6.486, -8.647, 2.293], [-6.486, -4.324, 2.293], [-2.162, -4.324, 2.293], [-4.324, -4.324, 3.822], [-8.647, -12.971, 3.822], [-8.647, -4.324, 3.822], [-4.324, -12.971, 3.822], [-4.324, -8.647, 3.822], [-8.647, -8.647, 3.822], [-4.324, -2.162, 5.35], [-8.647, -10.809, 5.35], [-8.647, -2.162, 5.35], [-4.324, -10.809, 5.35], [-4.324, -6.486, 5.35], [-8.647, -6.486, 5.35], [-10.777, -6.564, 6.988], [-2.174, -2.194, 6.892], [-6.525, -6.56, 6.845], [-6.476, -2.124, 6.854], [-10.823, -10.78, 6.969], [-6.473, -10.771, 6.779], [-6.265, -12.901, 8.218], [-6.587, -0.059, 8.429], [-6.181, -8.645, 8.436], [-6.658, -4.368, 8.378], [-2.505, -4.307, 8.48], [-10.662, -8.702, 8.627], [-8.404, -10.063, 9.298], [-8.564, -12.764, 9.593], [-8.876, -4.023, 9.749], [-6.338, -6.4, 10.663], [-6.388, -11.626, 10.988], [-6.372, -0.731, 11.479], [-0.701, -1.717, 11.428], [-2.825, -3.923, 11.591], [-10.148, -8.983, 11.824], [-3.427, -1.091, 11.879], [-12.23, -11.095, 11.822], [-9.01, -5.816, 11.944], [-3.756, -6.898, 12.051], [-5.812, -3.673, 12.061], [-7.11, -8.942, 12.163], [-8.623, -12.314, 13.209], [-1.457, -0.624, 14.438], [-7.592, -4.33, 14.541], [-5.15, -8.035, 14.608], [-4.543, -2.41, 14.608], [-2.045, -6.173, 14.642], [-11.228, -11.693, 14.674], [-8.16, -9.875, 14.815], [-1.766, -3.381, 15.359], [-10.943, -8.937, 15.376], [-7.299, -1.512, 15.385], [-5.419, -10.838, 15.469], [-4.842, -5.24, 15.461], [-7.882, -7.058, 15.479], [-8.467, -12.647, 15.595], [-6.353, -6.152, 17.066], [-9.444, -8.005, 17.026], [-3.865, -9.876, 16.994], [-5.77, -0.614, 17.033], [-6.938, -11.707, 17.11], [-8.836, -2.455, 16.961], [-3.269, -4.305, 17.003], [-6.634, -8.923, 17.698], [-9.749, -10.796, 17.721], [-4.188, -12.662, 17.678], [-6.058, -3.387, 17.67], [-2.943, -1.54, 17.675], [-9.136, -5.219, 17.666], [-3.588, -7.08, 17.678], [-6.372, -6.144, 20.015], [-9.466, -8.02, 20.006], [-3.87, -9.875, 20.004], [-5.72, -0.615, 20.023], [-6.963, -11.727, 20.043], [-8.823, -2.465, 20.0], [-3.27, -4.3, 20.011], [-6.669, -8.933, 20.659], [-9.763, -10.806, 20.688], [-4.171, -12.659, 20.712], [-6.044, -3.378, 20.731], [-2.944, -1.54, 20.732], [-9.145, -5.23, 20.726], [-3.588, -7.084, 20.703]]}}, {"contact_face": "(110)", "contact_strains_percent": [1.8, 0.7], "area_angstrom2": 112.2, "formula": "Si30Te51Y41Zn42", "electron_barrier_eV": 0.67, "hole_barrier_eV": 1.29, "interface_energy_J_per_m2": -0.13, "rough_electron_barriers_at_the_semiconductors_upper_and_lower_faces_from_the_field_in_its_middle_eV": [0.97, 0.36], "k_mesh": [4, 2, 1], "largest_force_eV_per_angstrom": 0.05, "relaxation_settled": true, "thickest_mixed_layer_angstrom": 1.1, "contact_atoms": 71, "contact_atoms_over_3.6_angstrom_from_the_semiconductors": 50, "structure_from_the_learned_potential": {"lattice_angstrom": [[4.324, 8.647, 0.0], [-8.647, 8.647, 0.0], [-0.923, -3.655, 38.753]], "species": ["Si", "Si", "Si", "Si", "Si", "Si", "Si", "Si", "Si", "Si", "Y", "Y", "Y", "Y", "Y", "Y", "Y", "Y", "Y", "Y", "Te", "Te", "Te", "Te", "Te", "Te", "Te", "Te", "Zn", "Zn", "Zn", "Zn", "Zn", "Zn", "Te", "Te", "Te", "Te", "Te", "Te", "Zn", "Zn", "Zn", "Zn", "Zn", "Zn", "Te", "Te", "Te", "Te", "Te", "Te", "Zn", "Zn", "Zn", "Zn", "Zn", "Zn", "Te", "Te", "Te", "Te", "Te", "Te", "Zn", "Zn", "Zn", "Zn", "Zn", "Zn", "Te", "Te", "Te", "Te", "Te", "Te", "Zn", "Zn", "Zn", "Zn", "Zn", "Zn", "Te", "Te", "Te", "Te", "Te", "Te", "Zn", "Zn", "Zn", "Zn", "Zn", "Zn", "Te", "Te", "Te", "Te", "Te", "Te", "Zn", "Zn", "Zn", "Zn", "Zn", "Zn", "Te", "Te", "Y", "Te", "Te", "Te", "Te", "Te", "Y", "Y", "Y", "Y", "Y", "Y", "Y", "Y", "Y", "Y", "Si", "Si", "Si", "Si", "Si", "Si", "Si", "Si", "Si", "Si", "Y", "Y", "Y", "Y", "Y", "Y", "Y", "Y", "Y", "Y", "Si", "Si", "Si", "Si", "Si", "Si", "Si", "Si", "Si", "Si", "Y", "Y", "Y", "Y", "Y", "Y", "Y", "Y", "Y", "Y"], "cartesian_positions_angstrom": [[-0.63, 2.809, -15.088], [-5.807, 13.203, -15.066], [-2.361, 14.923, -15.068], [-3.228, 8.032, -15.059], [0.2, 9.75, -15.056], [0.432, 5.014, -14.457], [-4.747, 15.393, -14.437], [-3.06, 3.268, -14.403], [-5.594, 8.501, -14.378], [-2.178, 10.208, -14.331], [2.613, 9.239, -13.496], [-4.293, 5.794, -13.458], [-0.822, 7.527, -13.464], [-6.882, 11.023, -13.43], [-3.42, 12.733, -13.394], [2.186, 5.81, -12.323], [-1.259, 4.049, -12.298], [-7.253, 7.484, -12.268], [-0.346, 10.9, -12.12], [-3.869, 9.231, -12.075], [-0.011, 1.391, -11.217], [-2.519, 6.624, -11.206], [-1.63, 13.521, -11.054], [1.012, 8.228, -11.039], [-5.225, 12.114, -10.946], [-5.888, 8.376, -9.783], [-2.494, 3.23, -9.679], [-2.151, 10.111, -9.683], [-0.212, 8.775, -8.532], [-0.148, 13.052, -8.535], [-4.446, 12.895, -8.498], [-3.895, 8.723, -8.212], [-8.163, 8.86, -8.614], [-0.685, 4.288, -8.167], [0.047, 2.131, -6.881], [-0.044, 6.545, -7.053], [-0.021, 10.844, -6.793], [-4.275, 6.466, -6.895], [-4.35, 10.897, -6.793], [-4.351, 15.187, -7.164], [-6.486, 6.486, -5.35], [-6.486, 10.809, -5.35], [2.162, 6.486, -5.35], [-2.162, 2.162, -5.35], [-2.162, 6.486, -5.35], [-2.162, 10.809, -5.35], [-6.486, 8.647, -3.822], [-6.486, 12.971, -3.822], [2.162, 8.647, -3.822], [-2.162, 4.324, -3.822], [-2.162, 8.647, -3.822], [-2.162, 12.971, -3.822], [-4.324, 4.324, -2.293], [-4.324, 8.647, -2.293], [-4.324, 12.971, -2.293], [4.324, 8.647, -2.293], [0.0, 4.324, -2.293], [0.0, 8.647, -2.293], [-4.324, 6.486, -0.764], [-4.324, 10.809, -0.764], [-4.324, 15.133, -0.764], [0.0, 2.162, -0.764], [0.0, 6.486, -0.764], [0.0, 10.809, -0.764], [-2.162, 2.162, 0.764], [-2.162, 6.486, 0.764], [-2.162, 10.809, 0.764], [-6.486, 6.486, 0.764], [-6.486, 10.809, 0.764], [2.162, 6.486, 0.764], [-2.162, 4.324, 2.293], [-2.162, 8.647, 2.293], [-2.162, 12.971, 2.293], [-6.486, 8.647, 2.293], [-6.486, 12.971, 2.293], [2.162, 8.647, 2.293], [4.324, 8.647, 3.822], [0.0, 4.324, 3.822], [0.0, 8.647, 3.822], [0.0, 12.971, 3.822], [-4.324, 8.647, 3.822], [-4.324, 12.971, 3.822], [0.0, 2.162, 5.35], [0.0, 6.486, 5.35], [0.0, 10.809, 5.35], [-4.324, 6.486, 5.35], [-4.324, 10.809, 5.35], [-4.324, 15.133, 5.35], [-6.473, 6.594, 6.85], [-6.533, 10.734, 6.847], [2.145, 6.483, 6.861], [2.17, 10.935, 6.923], [-2.144, 6.488, 6.895], [-2.12, 10.659, 6.857], [1.791, 4.274, 8.271], [-2.094, 12.947, 8.223], [-1.972, 4.438, 8.501], [2.215, 8.653, 8.412], [-6.466, 8.654, 8.524], [-2.097, 8.616, 8.608], [-4.574, 12.333, 9.232], [-4.261, 9.954, 9.554], [-4.234, 4.719, 9.672], [-4.342, 16.784, 9.928], [0.158, 8.81, 10.027], [0.382, 4.076, 10.857], [-4.798, 14.341, 11.071], [0.441, 11.2, 11.263], [-2.562, 12.229, 11.337], [-5.396, 6.433, 11.445], [-0.012, 0.595, 12.399], [0.81, 7.454, 12.426], [-5.097, 10.766, 12.468], [-2.314, 5.736, 12.49], [-1.35, 3.109, 13.412], [2.138, 4.799, 13.426], [-3.129, 15.206, 13.545], [-3.909, 8.182, 13.557], [-0.531, 9.88, 13.714], [-4.452, 4.685, 14.505], [2.58, 8.227, 14.753], [-6.908, 9.926, 14.768], [-3.421, 11.648, 14.835], [-0.853, 6.496, 14.87], [0.446, 3.804, 15.676], [1.354, 10.735, 15.711], [-4.763, 14.186, 15.716], [-5.607, 7.242, 15.731], [-2.19, 8.966, 15.82], [-1.995, 4.26, 16.347], [1.553, 5.989, 16.379], [-3.684, 16.377, 16.387], [-1.031, 11.207, 16.399], [-4.548, 9.433, 16.411], [-3.25, 6.779, 17.493], [-5.812, 11.999, 17.482], [0.256, 8.56, 17.5], [-2.348, 13.729, 17.488], [-0.618, 1.633, 17.49], [-6.211, 8.445, 18.623], [-0.159, 4.997, 18.592], [-2.738, 10.189, 18.626], [3.313, 6.727, 18.624], [0.724, 11.912, 18.634], [1.179, 2.355, 19.736], [-1.422, 7.528, 19.736], [-4.012, 12.728, 19.737], [2.043, 9.269, 19.744], [-4.883, 5.802, 19.744], [-1.213, 2.816, 20.326], [-3.812, 7.993, 20.333], [2.241, 4.543, 20.321], [-0.355, 9.721, 20.336], [-2.944, 14.914, 20.334], [-2.492, 5.35, 21.458], [-5.078, 10.539, 21.442], [0.962, 7.07, 21.452], [-1.621, 12.269, 21.461], [-8.534, 8.81, 21.445], [-5.469, 7.001, 22.596], [0.585, 3.532, 22.57], [-2.028, 8.712, 22.584], [-4.595, 13.909, 22.579], [1.441, 10.444, 22.577]]}, "structure_relaxed_in_r2scan": {"lattice_angstrom": [[4.324, 8.647, 0.0], [-8.647, 8.647, 0.0], [-0.92, -3.655, 38.729]], "species": ["Si", "Si", "Si", "Si", "Si", "Si", "Si", "Si", "Si", "Si", "Y", "Y", "Y", "Y", "Y", "Y", "Y", "Y", "Y", "Y", "Te", "Te", "Te", "Te", "Te", "Te", "Te", "Te", "Zn", "Zn", "Zn", "Zn", "Zn", "Zn", "Te", "Te", "Te", "Te", "Te", "Te", "Zn", "Zn", "Zn", "Zn", "Zn", "Zn", "Te", "Te", "Te", "Te", "Te", "Te", "Zn", "Zn", "Zn", "Zn", "Zn", "Zn", "Te", "Te", "Te", "Te", "Te", "Te", "Zn", "Zn", "Zn", "Zn", "Zn", "Zn", "Te", "Te", "Te", "Te", "Te", "Te", "Zn", "Zn", "Zn", "Zn", "Zn", "Zn", "Te", "Te", "Te", "Te", "Te", "Te", "Zn", "Zn", "Zn", "Zn", "Zn", "Zn", "Te", "Te", "Te", "Te", "Te", "Te", "Zn", "Zn", "Zn", "Zn", "Zn", "Zn", "Te", "Te", "Y", "Te", "Te", "Te", "Te", "Te", "Y", "Y", "Y", "Y", "Y", "Y", "Y", "Y", "Y", "Y", "Si", "Si", "Si", "Si", "Si", "Si", "Si", "Si", "Si", "Si", "Y", "Y", "Y", "Y", "Y", "Y", "Y", "Y", "Y", "Y", "Si", "Si", "Si", "Si", "Si", "Si", "Si", "Si", "Si", "Si", "Y", "Y", "Y", "Y", "Y", "Y", "Y", "Y", "Y", "Y"], "cartesian_positions_angstrom": [[-0.627, 2.806, -15.076], [-5.806, 13.193, -15.064], [-2.362, 14.906, -15.057], [-3.236, 8.031, -15.044], [0.213, 9.736, -15.051], [0.418, 5.012, -14.459], [-4.739, 15.396, -14.45], [-3.052, 3.267, -14.41], [-5.614, 8.481, -14.393], [-2.172, 10.21, -14.341], [2.617, 9.245, -13.506], [-4.285, 5.793, -13.476], [-0.831, 7.526, -13.481], [-6.877, 11.023, -13.456], [-3.425, 12.725, -13.395], [2.201, 5.814, -12.362], [-1.269, 4.037, -12.304], [-7.247, 7.459, -12.28], [-0.339, 10.872, -12.136], [-3.868, 9.223, -12.089], [0.008, 1.401, -11.214], [-2.524, 6.624, -11.197], [-1.607, 13.517, -11.059], [1.001, 8.218, -11.054], [-5.25, 12.13, -10.929], [-5.9, 8.319, -9.75], [-2.465, 3.231, -9.639], [-2.181, 10.135, -9.65], [-0.235, 8.792, -8.562], [-0.131, 13.094, -8.577], [-4.404, 12.892, -8.5], [-3.904, 8.724, -8.207], [-8.135, 8.94, -8.646], [-0.729, 4.31, -8.087], [0.042, 2.145, -6.853], [-0.045, 6.565, -7.03], [-0.019, 10.845, -6.79], [-4.274, 6.47, -6.872], [-4.353, 10.896, -6.777], [-4.347, 15.201, -7.151], [-6.486, 6.486, -5.35], [-6.486, 10.809, -5.35], [2.162, 6.486, -5.35], [-2.162, 2.162, -5.35], [-2.162, 6.486, -5.35], [-2.162, 10.809, -5.35], [-6.486, 8.647, -3.822], [-6.486, 12.971, -3.822], [2.162, 8.647, -3.822], [-2.162, 4.324, -3.822], [-2.162, 8.647, -3.822], [-2.162, 12.971, -3.822], [-4.324, 4.324, -2.293], [-4.324, 8.647, -2.293], [-4.324, 12.971, -2.293], [4.324, 8.647, -2.293], [0.0, 4.324, -2.293], [0.0, 8.647, -2.293], [-4.324, 6.486, -0.764], [-4.324, 10.809, -0.764], [-4.324, 15.133, -0.764], [0.0, 2.162, -0.764], [0.0, 6.486, -0.764], [0.0, 10.809, -0.764], [-2.162, 2.162, 0.764], [-2.162, 6.486, 0.764], [-2.162, 10.809, 0.764], [-6.486, 6.486, 0.764], [-6.486, 10.809, 0.764], [2.162, 6.486, 0.764], [-2.162, 4.324, 2.293], [-2.162, 8.647, 2.293], [-2.162, 12.971, 2.293], [-6.486, 8.647, 2.293], [-6.486, 12.971, 2.293], [2.162, 8.647, 2.293], [4.324, 8.647, 3.822], [0.0, 4.324, 3.822], [0.0, 8.647, 3.822], [0.0, 12.971, 3.822], [-4.324, 8.647, 3.822], [-4.324, 12.971, 3.822], [0.0, 2.162, 5.35], [0.0, 6.486, 5.35], [0.0, 10.809, 5.35], [-4.324, 6.486, 5.35], [-4.324, 10.809, 5.35], [-4.324, 15.133, 5.35], [-6.468, 6.614, 6.862], [-6.541, 10.746, 6.856], [2.15, 6.478, 6.878], [2.163, 10.944, 6.944], [-2.152, 6.489, 6.907], [-2.115, 10.676, 6.88], [1.784, 4.278, 8.266], [-2.104, 12.976, 8.204], [-1.985, 4.444, 8.496], [2.217, 8.65, 8.411], [-6.478, 8.674, 8.522], [-2.122, 8.626, 8.602], [-4.56, 12.365, 9.217], [-4.3, 9.99, 9.545], [-4.248, 4.688, 9.69], [-4.347, 16.768, 9.963], [0.149, 8.802, 10.021], [0.441, 4.077, 10.907], [-4.795, 14.333, 11.059], [0.444, 11.152, 11.225], [-2.544, 12.234, 11.374], [-5.39, 6.449, 11.414], [-0.014, 0.536, 12.443], [0.772, 7.459, 12.426], [-5.137, 10.735, 12.463], [-2.334, 5.679, 12.512], [-1.335, 3.094, 13.462], [2.168, 4.789, 13.451], [-3.102, 15.162, 13.576], [-3.906, 8.174, 13.605], [-0.515, 9.92, 13.72], [-4.426, 4.703, 14.602], [2.58, 8.206, 14.779], [-6.898, 9.927, 14.81], [-3.435, 11.633, 14.825], [-0.85, 6.483, 14.88], [0.46, 3.8, 15.706], [1.346, 10.724, 15.741], [-4.764, 14.176, 15.732], [-5.607, 7.247, 15.756], [-2.164, 8.964, 15.836], [-1.972, 4.258, 16.37], [1.535, 5.989, 16.397], [-3.682, 16.38, 16.402], [-1.062, 11.197, 16.42], [-4.526, 9.439, 16.421], [-3.238, 6.788, 17.514], [-5.808, 12.004, 17.505], [0.255, 8.553, 17.526], [-2.354, 13.739, 17.497], [-0.619, 1.638, 17.5], [-6.201, 8.444, 18.627], [-0.15, 4.988, 18.611], [-2.729, 10.177, 18.647], [3.316, 6.728, 18.626], [0.726, 11.907, 18.639], [1.183, 2.339, 19.727], [-1.42, 7.515, 19.735], [-4.006, 12.72, 19.729], [2.049, 9.261, 19.738], [-4.882, 5.789, 19.738], [-1.214, 2.818, 20.339], [-3.814, 7.991, 20.342], [2.248, 4.547, 20.331], [-0.354, 9.725, 20.347], [-2.942, 14.922, 20.34], [-2.494, 5.35, 21.454], [-5.077, 10.539, 21.43], [0.963, 7.073, 21.443], [-1.628, 12.265, 21.456], [-8.533, 8.81, 21.438], [-5.46, 6.993, 22.58], [0.594, 3.527, 22.554], [-2.02, 8.702, 22.568], [-4.588, 13.898, 22.553], [1.446, 10.441, 22.557]]}}, {"contact_face": "(021)", "contact_strains_percent": [6.3, 4.7], "area_angstrom2": 93.5, "formula": "Si24Te42Y32Zn35", "electron_barrier_eV": 0.63, "hole_barrier_eV": 1.33, "interface_energy_J_per_m2": -0.17, "rough_electron_barriers_at_the_semiconductors_upper_and_lower_faces_from_the_field_in_its_middle_eV": [0.8, 0.46], "k_mesh": [4, 4, 1], "largest_force_eV_per_angstrom": 0.069, "relaxation_settled": true, "thickest_mixed_layer_angstrom": 1.9, "contact_atoms": 56, "contact_atoms_over_3.6_angstrom_from_the_semiconductors": 41, "structure_from_the_learned_potential": {"lattice_angstrom": [[4.324, 8.647, 0.0], [-8.647, 4.324, 0.0], [3.337, -4.718, 38.562]], "species": ["Y", "Y", "Y", "Y", "Y", "Y", "Si", "Si", "Si", "Si", "Si", "Si", "Y", "Y", "Y", "Y", "Y", "Y", "Te", "Te", "Te", "Y", "Te", "Te", "Te", "Zn", "Zn", "Zn", "Zn", "Zn", "Te", "Te", "Te", "Te", "Te", "Zn", "Zn", "Zn", "Zn", "Zn", "Te", "Te", "Te", "Te", "Te", "Zn", "Zn", "Zn", "Zn", "Zn", "Te", "Te", "Te", "Te", "Te", "Zn", "Zn", "Zn", "Zn", "Zn", "Te", "Te", "Te", "Te", "Te", "Zn", "Zn", "Zn", "Zn", "Zn", "Te", "Te", "Te", "Te", "Te", "Zn", "Zn", "Zn", "Zn", "Zn", "Te", "Te", "Te", "Te", "Te", "Zn", "Zn", "Zn", "Zn", "Y", "Te", "Te", "Te", "Te", "Te", "Te", "Zn", "Y", "Y", "Y", "Y", "Y", "Y", "Si", "Si", "Si", "Si", "Si", "Si", "Y", "Y", "Y", "Y", "Y", "Y", "Si", "Si", "Si", "Si", "Si", "Si", "Y", "Y", "Y", "Y", "Y", "Y", "Si", "Si", "Si", "Si", "Si", "Si"], "cartesian_positions_angstrom": [[1.952, 6.032, -15.724], [-2.38, 4.563, -15.715], [-2.374, 11.792, -15.678], [-1.229, 8.332, -15.443], [-5.543, 6.884, -15.467], [-1.22, 1.1, -15.467], [0.361, 3.425, -14.371], [-3.922, 9.266, -14.324], [-3.893, 2.013, -14.344], [-0.46, 5.864, -13.819], [-4.673, 4.433, -13.755], [-4.644, 11.476, -13.468], [-6.454, 9.157, -12.678], [-1.824, 10.645, -12.549], [-7.32, 5.414, -12.576], [-1.939, 3.241, -12.545], [-3.092, 6.764, -12.498], [1.11, 8.174, -12.628], [-1.218, 0.914, -10.723], [-5.459, 7.475, -10.553], [-1.954, 8.7, -10.246], [-4.469, 10.837, -10.336], [1.241, 6.384, -10.087], [-2.362, 4.777, -10.034], [-6.343, 3.989, -10.029], [-0.196, 4.598, -8.572], [-8.425, 4.582, -8.443], [-4.266, 4.203, -8.389], [-4.081, 8.396, -8.429], [0.003, 8.452, -8.479], [0.054, 10.673, -6.961], [-4.307, 6.371, -6.83], [-4.359, 10.801, -7.046], [0.05, 2.375, -6.99], [-0.044, 6.499, -6.737], [2.162, 6.486, -5.35], [-2.162, 2.162, -5.35], [-2.162, 6.486, -5.35], [-2.162, 10.809, -5.35], [-6.486, 6.486, -5.35], [2.162, 8.647, -3.822], [-2.162, 4.324, -3.822], [-2.162, 8.647, -3.822], [-6.486, 4.324, -3.822], [-6.486, 8.647, -3.822], [-4.324, 8.647, -2.293], [0.0, 0.0, -2.293], [0.0, 4.324, -2.293], [0.0, 8.647, -2.293], [-4.324, 4.324, -2.293], [-4.324, 10.809, -0.764], [0.0, 2.162, -0.764], [0.0, 6.486, -0.764], [0.0, 10.809, -0.764], [-4.324, 6.486, -0.764], [-2.162, 6.486, 0.764], [-2.162, 10.809, 0.764], [-6.486, 6.486, 0.764], [2.162, 6.486, 0.764], [-2.162, 2.162, 0.764], [-2.162, 8.647, 2.293], [-6.486, 4.324, 2.293], [-6.486, 8.647, 2.293], [2.162, 8.647, 2.293], [-2.162, 4.324, 2.293], [0.0, 4.324, 3.822], [0.0, 8.647, 3.822], [-4.324, 4.324, 3.822], [-4.324, 8.647, 3.822], [-8.647, 4.324, 3.822], [0.0, 6.486, 5.35], [0.0, 10.809, 5.35], [-4.324, 6.486, 5.35], [-4.324, 10.809, 5.35], [0.0, 2.162, 5.35], [-6.509, 6.553, 6.866], [2.149, 6.412, 6.864], [-2.149, 2.129, 6.834], [-2.142, 6.463, 6.85], [-2.16, 10.86, 6.885], [2.138, 8.61, 8.34], [-2.072, 4.274, 8.385], [-2.115, 8.637, 8.382], [-6.553, 4.416, 8.442], [2.073, 4.317, 8.508], [-4.276, 4.523, 9.754], [-4.309, 8.562, 9.85], [0.008, 8.837, 9.924], [-4.406, 12.654, 9.94], [-0.129, 4.318, 10.783], [-4.762, 2.574, 11.466], [-4.008, 10.525, 11.521], [-3.208, 6.265, 11.594], [-1.162, 1.39, 11.747], [0.654, 7.182, 11.848], [-6.477, 7.151, 12.132], [-2.487, 3.662, 12.725], [-5.419, 4.72, 13.72], [3.152, 7.625, 13.771], [-4.305, 8.468, 13.891], [-1.204, 6.099, 13.939], [0.083, 9.812, 14.057], [0.005, 2.72, 14.204], [-2.636, 10.798, 15.141], [1.652, 5.106, 15.165], [-2.731, 3.571, 15.2], [-7.772, 4.523, 15.67], [-3.553, 6.016, 15.719], [0.864, 7.397, 15.774], [-1.885, 8.352, 16.788], [-1.867, 1.127, 16.84], [-6.185, 6.926, 16.848], [-5.008, 10.659, 17.033], [-5.069, 3.443, 17.055], [-0.707, 4.913, 17.1], [0.896, 7.312, 18.202], [-7.758, 4.417, 18.173], [-3.456, 5.848, 18.171], [0.098, 9.648, 18.733], [0.102, 2.452, 18.725], [-4.226, 8.208, 18.73], [1.716, 4.82, 19.857], [-2.618, 10.575, 19.842], [-2.613, 3.382, 19.847], [-5.792, 5.691, 20.076], [-1.47, 7.136, 20.08], [2.867, 8.581, 20.075], [0.148, 9.508, 21.201], [0.148, 2.31, 21.2], [-4.18, 8.069, 21.2], [-4.965, 3.208, 21.718], [-0.632, 4.671, 21.75], [-4.959, 10.422, 21.732]]}, "structure_relaxed_in_r2scan": {"lattice_angstrom": [[4.324, 8.647, 0.0], [-8.647, 4.324, 0.0], [3.29, -4.624, 38.558]], "species": ["Y", "Y", "Y", "Y", "Y", "Y", "Si", "Si", "Si", "Si", "Si", "Si", "Y", "Y", "Y", "Y", "Y", "Y", "Te", "Te", "Te", "Y", "Te", "Te", "Te", "Zn", "Zn", "Zn", "Zn", "Zn", "Te", "Te", "Te", "Te", "Te", "Zn", "Zn", "Zn", "Zn", "Zn", "Te", "Te", "Te", "Te", "Te", "Zn", "Zn", "Zn", "Zn", "Zn", "Te", "Te", "Te", "Te", "Te", "Zn", "Zn", "Zn", "Zn", "Zn", "Te", "Te", "Te", "Te", "Te", "Zn", "Zn", "Zn", "Zn", "Zn", "Te", "Te", "Te", "Te", "Te", "Zn", "Zn", "Zn", "Zn", "Zn", "Te", "Te", "Te", "Te", "Te", "Zn", "Zn", "Zn", "Zn", "Y", "Te", "Te", "Te", "Te", "Te", "Te", "Zn", "Y", "Y", "Y", "Y", "Y", "Y", "Si", "Si", "Si", "Si", "Si", "Si", "Y", "Y", "Y", "Y", "Y", "Y", "Si", "Si", "Si", "Si", "Si", "Si", "Y", "Y", "Y", "Y", "Y", "Y", "Si", "Si", "Si", "Si", "Si", "Si"], "cartesian_positions_angstrom": [[1.948, 5.984, -15.73], [-2.368, 4.533, -15.712], [-2.348, 11.755, -15.688], [-1.232, 8.302, -15.432], [-5.515, 6.861, -15.454], [-1.201, 1.064, -15.444], [0.369, 3.439, -14.38], [-3.913, 9.253, -14.315], [-3.898, 2.006, -14.344], [-0.46, 5.836, -13.796], [-4.672, 4.42, -13.76], [-4.663, 11.52, -13.55], [-6.451, 9.161, -12.694], [-1.826, 10.631, -12.565], [-7.321, 5.398, -12.568], [-1.944, 3.28, -12.552], [-3.092, 6.794, -12.486], [1.128, 8.155, -12.635], [-1.209, 0.906, -10.728], [-5.469, 7.482, -10.554], [-1.952, 8.698, -10.248], [-4.454, 10.79, -10.364], [1.258, 6.394, -10.05], [-2.367, 4.77, -10.001], [-6.371, 3.975, -9.999], [-0.209, 4.608, -8.576], [-8.488, 4.57, -8.432], [-4.278, 4.188, -8.392], [-4.118, 8.443, -8.433], [-0.02, 8.444, -8.496], [0.053, 10.663, -6.942], [-4.31, 6.386, -6.829], [-4.357, 10.847, -6.969], [0.046, 2.378, -6.974], [-0.042, 6.5, -6.73], [2.162, 6.486, -5.35], [-2.162, 2.162, -5.35], [-2.162, 6.486, -5.35], [-2.162, 10.809, -5.35], [-6.486, 6.486, -5.35], [2.162, 8.647, -3.822], [-2.162, 4.324, -3.822], [-2.162, 8.647, -3.822], [-6.486, 4.324, -3.822], [-6.486, 8.647, -3.822], [-4.324, 8.647, -2.293], [0.0, 0.0, -2.293], [0.0, 4.324, -2.293], [0.0, 8.647, -2.293], [-4.324, 4.324, -2.293], [-4.324, 10.809, -0.764], [0.0, 2.162, -0.764], [0.0, 6.486, -0.764], [0.0, 10.809, -0.764], [-4.324, 6.486, -0.764], [-2.162, 6.486, 0.764], [-2.162, 10.809, 0.764], [-6.486, 6.486, 0.764], [2.162, 6.486, 0.764], [-2.162, 2.162, 0.764], [-2.162, 8.647, 2.293], [-6.486, 4.324, 2.293], [-6.486, 8.647, 2.293], [2.162, 8.647, 2.293], [-2.162, 4.324, 2.293], [0.0, 4.324, 3.822], [0.0, 8.647, 3.822], [-4.324, 4.324, 3.822], [-4.324, 8.647, 3.822], [-8.647, 4.324, 3.822], [0.0, 6.486, 5.35], [0.0, 10.809, 5.35], [-4.324, 6.486, 5.35], [-4.324, 10.809, 5.35], [0.0, 2.162, 5.35], [-6.508, 6.543, 6.882], [2.151, 6.399, 6.894], [-2.149, 2.12, 6.854], [-2.14, 6.47, 6.874], [-2.154, 10.85, 6.899], [2.156, 8.599, 8.337], [-2.074, 4.276, 8.372], [-2.085, 8.649, 8.379], [-6.523, 4.401, 8.425], [2.125, 4.288, 8.511], [-4.267, 4.537, 9.787], [-4.262, 8.502, 9.881], [0.039, 8.855, 9.961], [-4.364, 12.652, 9.937], [-0.123, 4.282, 10.83], [-4.711, 2.56, 11.44], [-4.033, 10.511, 11.476], [-3.184, 6.326, 11.512], [-1.085, 1.341, 11.717], [0.65, 7.148, 11.842], [-6.474, 7.158, 12.232], [-2.462, 3.653, 12.718], [-5.42, 4.68, 13.731], [3.146, 7.6, 13.771], [-4.257, 8.511, 13.891], [-1.225, 6.055, 13.935], [0.012, 9.792, 14.081], [-0.05, 2.704, 14.226], [-2.672, 10.817, 15.096], [1.642, 5.093, 15.161], [-2.79, 3.555, 15.216], [-7.784, 4.516, 15.685], [-3.572, 5.992, 15.725], [0.852, 7.37, 15.781], [-1.893, 8.339, 16.794], [-1.902, 1.116, 16.845], [-6.198, 6.929, 16.863], [-5.014, 10.659, 17.036], [-5.11, 3.438, 17.065], [-0.726, 4.901, 17.098], [0.88, 7.318, 18.216], [-7.785, 4.427, 18.189], [-3.475, 5.859, 18.194], [0.076, 9.642, 18.743], [0.082, 2.465, 18.733], [-4.236, 8.203, 18.742], [1.692, 4.833, 19.874], [-2.636, 10.598, 19.867], [-2.638, 3.4, 19.86], [-5.816, 5.716, 20.07], [-1.489, 7.173, 20.077], [2.84, 8.61, 20.075], [0.124, 9.552, 21.202], [0.11, 2.367, 21.202], [-4.209, 8.12, 21.201], [-4.998, 3.259, 21.695], [-0.666, 4.72, 21.746], [-4.99, 10.462, 21.713]]}}], "notes_on_the_results": {"notes": ["in cells 1, 2, 3 and 4 the two interfaces together are rich in the semiconductor's anions, as the search could choose among a face's endings and add atoms; a real contact with fewer to draw on could have another barrier", "in 2 of its 4 cells the two crystals have mixed, so the interface isn't abrupt: the barrier there is that of the mixed layer found, and not of the contact's own crystal and face, and the interface energy includes the heat of that reaction, as far as this thin cell and short search let it go", "the search could add or remove atoms at the chemical potentials given, as if from a reservoir, and the interface energy includes what that gained; had the two crystals been their only source, with pure elements left over, the same cells would give 0.78 J/m², or less if those elements reacted in turn", "the calculated gap is 0.2 to 0.4 eV narrower than the measured one"]}, "run_times": ["structure search with the learned potential PET-MAD, 6 runs (125 to 169 atoms): 618 to 914 s each on 16 vCPUs (AMD EPYC).", "r²SCAN relaxation in our DFT code, 3 runs (133 to 164 atoms): 129 to 346 s each on 16 vCPUs (AMD EPYC).", "r²SCAN single point in our DFT code (162 atoms): 371 s on 60 vCPUs (Intel Xeon).", "r²SCAN relaxation in our DFT code (169 atoms): 360 s on 60 vCPUs (Intel Xeon).", "r²SCAN single point in our DFT code, 3 runs (133 to 169 atoms): 143 to 202 s each on 60 vCPUs (AMD EPYC, Intel Xeon)."]}